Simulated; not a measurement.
{"series": "Al0.75Sc0.25N with n Zn on cation sites and n Zr on cation sites, in a cell of 48 formula units, stress-free", "what_changes": "the number n", "about": "These values are gathered from the members' own records, and the series may have further members that aren't given here. A pair of members is compared in the methods that have both. The methods disagree on it if two put it in opposite orders, each by more than any stated margin, and it's otherwise too close to tell if one is within that margin. Signs are counted likewise. A percentage is null where the mean size is within the margin. Agreement between methods doesn't show that they're right.", "quantities": [{"quantity": "the rock salt phase's energy over the wurtzite phase's, in meV per formula unit", "methods_and_checks": ["DFT, from structures that the learned potential PET-MAD proposed. Each semilocal functional has its own relaxations, and any other method is a single point on those of r²SCAN+rVV10. Rock salt's cations are always quasi-random. The nearest checks against measurements follow, for r²SCAN+rVV10. The dopant's share past which rock salt is lower than wurtzite, against where it first appears in films: 33% off on 4 values (mark 25%). This missed our marks. It's 49% against 35 to 40% in AlScN, 37% against 58% in ZnMgO, and 19% against 30% in AlCrN."], "members": [{"member": "n = 0 (Al36Sc12N48)", "r²SCAN+rVV10": 157.7, "r²SCAN": 202.4, "PBEsol": 74.5, "LDA": 53.4, "HSE06": 160.3}, {"member": "n = 1 (Al34Sc12ZrZnN48)", "r²SCAN+rVV10": 165.5, "r²SCAN": 210.6, "PBEsol": 83.2, "LDA": 63.3, "HSE06": 168.8}, {"member": "n = 2 (Al32Sc12Zr2Zn2N48)", "r²SCAN+rVV10": 153.8, "r²SCAN": 199.4, "PBEsol": 76.5, "LDA": 57.1, "HSE06": 158.6}, {"member": "n = 4 (Al28Sc12Zr4Zn4N48)", "r²SCAN+rVV10": 109.5, "r²SCAN": 156.2, "PBEsol": 39.8, "LDA": 19.3, "HSE06": 120.6}], "agreement": {"margin": 2.0, "all methods": {"on_each_member's_sign": {"agree": 4, "disagree": 0}, "on_each_pair's_order": {"agree": 5, "disagree": 1}}, "r²SCAN against r²SCAN+rVV10": {"on_each_member's_sign": {"agree": 4, "disagree": 0}, "on_each_pair's_order": {"agree": 6, "disagree": 0}, "mean_difference": 45.5, "mean_absolute_difference_as_percent_of_the_mean_size": 31.0, "mean_absolute_difference_in_changes_between_members_as_percent_of_their_mean_size": 3.8}, "PBEsol against r²SCAN+rVV10": {"on_each_member's_sign": {"agree": 4, "disagree": 0}, "on_each_pair's_order": {"agree": 5, "disagree": 0, "too_close_to_tell": 1}, "mean_difference": -78.1, "mean_absolute_difference_as_percent_of_the_mean_size": 53.3, "mean_absolute_difference_in_changes_between_members_as_percent_of_their_mean_size": 26.5}, "LDA against r²SCAN+rVV10": {"on_each_member's_sign": {"agree": 4, "disagree": 0}, "on_each_pair's_order": {"agree": 5, "disagree": 1}, "mean_difference": -98.3, "mean_absolute_difference_as_percent_of_the_mean_size": 67.1, "mean_absolute_difference_in_changes_between_members_as_percent_of_their_mean_size": 27.8}, "HSE06 against r²SCAN+rVV10": {"on_each_member's_sign": {"agree": 4, "disagree": 0}, "on_each_pair's_order": {"agree": 5, "disagree": 0, "too_close_to_tell": 1}, "mean_difference": 5.45, "mean_absolute_difference_as_percent_of_the_mean_size": 3.7, "mean_absolute_difference_in_changes_between_members_as_percent_of_their_mean_size": 15.7}}}, {"quantity": "the wurtzite phase's gap, in eV", "methods_and_checks": ["DFT, from structures that the learned potential PET-MAD proposed. Each semilocal functional has its own relaxations, and any other method is a single point on those of r²SCAN+rVV10. The gap counts a defect's level. The nearest checks against measurements follow. The HSE06 gap, against AlScN, AlBN, AlYN and ZnMgO films: 12% off on 13 values (mark 10%); the changes are 39% off; 7 of 8 go the right way. This missed our marks."], "members": [{"member": "n = 0 (Al36Sc12N48)", "r²SCAN+rVV10": 3.93, "r²SCAN": 3.97, "PBEsol": 3.43, "LDA": 3.4, "HSE06": 4.81}, {"member": "n = 1 (Al34Sc12ZrZnN48)", "r²SCAN+rVV10": 3.61, "r²SCAN": 3.63, "PBEsol": 3.18, "LDA": 3.13, "HSE06": 4.53}, {"member": "n = 2 (Al32Sc12Zr2Zn2N48)", "r²SCAN+rVV10": 3.08, "r²SCAN": 3.11, "PBEsol": 2.7, "LDA": 2.67, "HSE06": 3.92}, {"member": "n = 4 (Al28Sc12Zr4Zn4N48)", "r²SCAN+rVV10": 2.34, "r²SCAN": 2.37, "PBEsol": 2.03, "LDA": 1.99, "HSE06": 3.16}], "agreement": {"margin": 0.03, "all methods": {"on_each_member's_sign": {"agree": 4, "disagree": 0}, "on_each_pair's_order": {"agree": 6, "disagree": 0}}, "r²SCAN against r²SCAN+rVV10": {"on_each_member's_sign": {"agree": 4, "disagree": 0}, "on_each_pair's_order": {"agree": 6, "disagree": 0}, "mean_difference": 0.03, "mean_absolute_difference_as_percent_of_the_mean_size": 0.9, "mean_absolute_difference_in_changes_between_members_as_percent_of_their_mean_size": 1.1}, "PBEsol against r²SCAN+rVV10": {"on_each_member's_sign": {"agree": 4, "disagree": 0}, "on_each_pair's_order": {"agree": 6, "disagree": 0}, "mean_difference": -0.405, "mean_absolute_difference_as_percent_of_the_mean_size": 12.5, "mean_absolute_difference_in_changes_between_members_as_percent_of_their_mean_size": 11.7}, "LDA against r²SCAN+rVV10": {"on_each_member's_sign": {"agree": 4, "disagree": 0}, "on_each_pair's_order": {"agree": 6, "disagree": 0}, "mean_difference": -0.443, "mean_absolute_difference_as_percent_of_the_mean_size": 13.7, "mean_absolute_difference_in_changes_between_members_as_percent_of_their_mean_size": 11.5}, "HSE06 against r²SCAN+rVV10": {"on_each_member's_sign": {"agree": 4, "disagree": 0}, "on_each_pair's_order": {"agree": 6, "disagree": 0}, "mean_difference": 0.865, "mean_absolute_difference_as_percent_of_the_mean_size": 26.7, "mean_absolute_difference_in_changes_between_members_as_percent_of_their_mean_size": 6.4}}}, {"quantity": "the barrier to uniform reversal by the layered hexagonal structure, in meV per formula unit", "methods_and_checks": ["DFT, from structures that the learned potential PET-MAD proposed. Each semilocal functional has its own relaxations, and any other method is a single point on those of r²SCAN+rVV10. A barrier is its top over the starting state, so it leaves out the larger climb from any lower structure on the way. Barriers have no measured values. The nearest checks against measurements follow, for r²SCAN+rVV10. The steepest slope of a uniform reversal's energy against its polarisation, in stress-free cells, against alloy films' coercive fields: 4.0 times as large on 9 values (mark 50%). This missed our marks. In clamped AlScN it's 6 times. Films switch by nuclei and moving walls. That slope's relative changes, against those of coercive fields: the changes are 39% off; 12 of 14 go the right way. This met our marks."], "members": [{"member": "n = 0 (Al36Sc12N48)", "r²SCAN+rVV10": 117.4, "r²SCAN": 126.8, "PBEsol": 85.4, "LDA": 79.8, "HSE06": 115.3}, {"member": "n = 1 (Al34Sc12ZrZnN48)", "r²SCAN+rVV10": 115.2, "r²SCAN": 124.8, "PBEsol": 81.4, "LDA": 75.8, "HSE06": 112.3}, {"member": "n = 2 (Al32Sc12Zr2Zn2N48)", "r²SCAN+rVV10": 101.1, "r²SCAN": 110.3, "PBEsol": 70.1, "LDA": 64.9, "HSE06": 97.9}, {"member": "n = 4 (Al28Sc12Zr4Zn4N48)", "r²SCAN+rVV10": 80.8, "r²SCAN": 90.5, "PBEsol": 50.6, "LDA": 44.8, "HSE06": 77.3}], "agreement": {"margin": 2.0, "all methods": {"on_each_member's_sign": {"agree": 4, "disagree": 0}, "on_each_pair's_order": {"agree": 5, "disagree": 0, "too_close_to_tell": 1}}, "r²SCAN against r²SCAN+rVV10": {"on_each_member's_sign": {"agree": 4, "disagree": 0}, "on_each_pair's_order": {"agree": 5, "disagree": 0, "too_close_to_tell": 1}, "mean_difference": 9.47, "mean_absolute_difference_as_percent_of_the_mean_size": 9.1, "mean_absolute_difference_in_changes_between_members_as_percent_of_their_mean_size": 1.4}, "PBEsol against r²SCAN+rVV10": {"on_each_member's_sign": {"agree": 4, "disagree": 0}, "on_each_pair's_order": {"agree": 6, "disagree": 0}, "mean_difference": -31.8, "mean_absolute_difference_as_percent_of_the_mean_size": 30.6, "mean_absolute_difference_in_changes_between_members_as_percent_of_their_mean_size": 9.5}, "LDA against r²SCAN+rVV10": {"on_each_member's_sign": {"agree": 4, "disagree": 0}, "on_each_pair's_order": {"agree": 6, "disagree": 0}, "mean_difference": -37.3, "mean_absolute_difference_as_percent_of_the_mean_size": 36.0, "mean_absolute_difference_in_changes_between_members_as_percent_of_their_mean_size": 9.4}, "HSE06 against r²SCAN+rVV10": {"on_each_member's_sign": {"agree": 4, "disagree": 0}, "on_each_pair's_order": {"agree": 6, "disagree": 0}, "mean_difference": -2.93, "mean_absolute_difference_as_percent_of_the_mean_size": 2.8, "mean_absolute_difference_in_changes_between_members_as_percent_of_their_mean_size": 3.6}}}, {"quantity": "the barrier on the lowest free path found, in meV per formula unit", "methods_and_checks": ["DFT, from structures that the learned potential PET-MAD proposed. Each semilocal functional has its own relaxations, and any other method is a single point on those of r²SCAN+rVV10. A barrier is its top over the starting state, so it leaves out the larger climb from any lower structure on the way. On a free path the rows of atoms needn't reverse in step, so its barrier depends on the cell's size. The main method is r²SCAN+rVV10. The other methods have only the saddle that is highest in the main one. Barriers have no measured values. The nearest checks against measurements follow, for r²SCAN+rVV10. The steepest slope of a uniform reversal's energy against its polarisation, in stress-free cells, against alloy films' coercive fields: 4.0 times as large on 9 values (mark 50%). This missed our marks. In clamped AlScN it's 6 times. Films switch by nuclei and moving walls. That slope's relative changes, against those of coercive fields: the changes are 39% off; 12 of 14 go the right way. This met our marks."], "members": [{"member": "n = 0 (Al36Sc12N48)", "r²SCAN+rVV10": 75.2, "r²SCAN": 73.2, "PBEsol": 71.4, "LDA": 73.4, "HSE06": 72.3}, {"member": "n = 1 (Al34Sc12ZrZnN48)", "r²SCAN+rVV10": 73.0, "r²SCAN": 70.7, "PBEsol": 68.1, "LDA": 70.1, "HSE06": 69.2}, {"member": "n = 2 (Al32Sc12Zr2Zn2N48)", "r²SCAN+rVV10": 68.6, "r²SCAN": 65.9, "PBEsol": 63.7, "LDA": 65.5, "HSE06": 64.2}, {"member": "n = 4 (Al28Sc12Zr4Zn4N48)", "note": "Its own record lists a doubt. In PBEsol and LDA no saddle was found near the free path's top, so it has no value there.", "r²SCAN+rVV10": 68.9, "r²SCAN": 69.3, "HSE06": 67.1}], "agreement": {"margin": 2.0, "all methods": {"on_each_member's_sign": {"agree": 4, "disagree": 0}, "on_each_pair's_order": {"agree": 4, "disagree": 0, "too_close_to_tell": 2}}, "r²SCAN against r²SCAN+rVV10": {"on_each_member's_sign": {"agree": 4, "disagree": 0}, "on_each_pair's_order": {"agree": 4, "disagree": 0, "too_close_to_tell": 2}, "mean_difference": -1.65, "mean_absolute_difference_as_percent_of_the_mean_size": 2.6, "mean_absolute_difference_in_changes_between_members_as_percent_of_their_mean_size": 40.2}, "HSE06 against r²SCAN+rVV10": {"on_each_member's_sign": {"agree": 4, "disagree": 0}, "on_each_pair's_order": {"agree": 5, "disagree": 0, "too_close_to_tell": 1}, "mean_difference": -3.23, "mean_absolute_difference_as_percent_of_the_mean_size": 4.5, "mean_absolute_difference_in_changes_between_members_as_percent_of_their_mean_size": 36.4}, "PBEsol against r²SCAN+rVV10": {"on_each_member's_sign": {"agree": 3, "disagree": 0}, "on_each_pair's_order": {"agree": 3, "disagree": 0}, "mean_difference": -4.53, "mean_absolute_difference_as_percent_of_the_mean_size": 6.3, "mean_absolute_difference_in_changes_between_members_as_percent_of_their_mean_size": 16.7}, "LDA against r²SCAN+rVV10": {"on_each_member's_sign": {"agree": 3, "disagree": 0}, "on_each_pair's_order": {"agree": 3, "disagree": 0}, "mean_difference": -2.6, "mean_absolute_difference_as_percent_of_the_mean_size": 3.6, "mean_absolute_difference_in_changes_between_members_as_percent_of_their_mean_size": 19.7}}}, {"quantity": "the polarisation that reverses by the layered hexagonal structure, in μC/cm²", "methods_and_checks": ["DFT, from structures that the learned potential PET-MAD proposed. Each semilocal functional has its own relaxations, and any other method is a single point on those of r²SCAN+rVV10. The nearest checks against measurements follow, for r²SCAN+rVV10. The polarisation, against the remanent one of AlScN, AlBN, AlYN, AlGdN, GaScN and ZnMgO films: 7% off on 15 values (mark 10%); the changes are 37% off; 6 of 6 go the right way. This met our marks."], "members": [{"member": "n = 0 (Al36Sc12N48)", "r²SCAN+rVV10": 116.9, "r²SCAN": 117.3, "PBEsol": 115.6, "LDA": 116.6}, {"member": "n = 1 (Al34Sc12ZrZnN48)", "r²SCAN+rVV10": 115.4, "r²SCAN": 115.8, "PBEsol": 114.1, "LDA": 114.9}, {"member": "n = 2 (Al32Sc12Zr2Zn2N48)", "r²SCAN+rVV10": 112.8, "r²SCAN": 113.4, "PBEsol": 111.2, "LDA": 111.8}, {"member": "n = 4 (Al28Sc12Zr4Zn4N48)", "r²SCAN+rVV10": 107.9, "r²SCAN": 108.7, "PBEsol": 105.5, "LDA": 105.6}], "agreement": {"margin": 0.3, "all methods": {"on_each_member's_sign": {"agree": 4, "disagree": 0}, "on_each_pair's_order": {"agree": 6, "disagree": 0}}, "r²SCAN against r²SCAN+rVV10": {"on_each_member's_sign": {"agree": 4, "disagree": 0}, "on_each_pair's_order": {"agree": 6, "disagree": 0}, "mean_difference": 0.55, "mean_absolute_difference_as_percent_of_the_mean_size": 0.5, "mean_absolute_difference_in_changes_between_members_as_percent_of_their_mean_size": 4.7}, "PBEsol against r²SCAN+rVV10": {"on_each_member's_sign": {"agree": 4, "disagree": 0}, "on_each_pair's_order": {"agree": 6, "disagree": 0}, "mean_difference": -1.65, "mean_absolute_difference_as_percent_of_the_mean_size": 1.5, "mean_absolute_difference_in_changes_between_members_as_percent_of_their_mean_size": 12.2}, "LDA against r²SCAN+rVV10": {"on_each_member's_sign": {"agree": 4, "disagree": 0}, "on_each_pair's_order": {"agree": 6, "disagree": 0}, "mean_difference": -1.03, "mean_absolute_difference_as_percent_of_the_mean_size": 0.9, "mean_absolute_difference_in_changes_between_members_as_percent_of_their_mean_size": 22.0}}}]}